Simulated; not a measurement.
{"formula": "Be2(BO3)F", "space_group": "R-3c", "property": "elastic stiffness", "method": {"name": "r²SCAN, from the stresses under strains of about 1% with the atoms relaxed, at 0 K", "program": "dft", "known_error": "In our tests of r²SCAN on semiconductors and insulators without moments, the bulk modulus was typically 6% from the measured one (167 crystals), and the shear modulus 4%, mostly too high (57)."}, "notes": ["The constants are the independent ones, in Voigt's notation, with x along a and y in the plane of a and b.", "The first three moduli are a polycrystal's, as Hill's means of Reuss's and Voigt's bounds, and they give the sound speeds and the Debye temperature. The hydrostatic bulk modulus is a single crystal's, in the limit of zero pressure. The minimum conductivity is Cahill's estimate of what vibrations alone would carry in the same solid fully disordered, at high temperature, and isn't the crystal's.", "An elastically stable crystal can still have unstable vibrations.", "The remaining notes are on the crystal's structure and ground state.", "The gap in r²SCAN is typically 20 to 30% too narrow, by our tests."], "caution": "Some of these results are doubtful; see the notes after them.", "structure": {"cell": {"a": 4.438, "c": 24.951}, "sites": [["Be", "12c", 0, 0, 0.0629], ["B", "6a", 0, 0, 0.25], ["O", "18e", 0.3087, 0, 0.25], ["F", "6b", 0, 0, 0]], "relaxed_in": "r²SCAN", "starting_structure": "a measured one from the Crystallography Open Database"}, "values": {"bulk_modulus_GPa": 132, "shear_modulus_GPa": 57.0, "young_modulus_GPa": 149, "poisson_ratio": 0.31, "elastically_stable": true, "elastic_constants_GPa": {"C11": 346, "C12": 100, "C13": 58.0, "C33": 159, "C44": 20.7, "C14": 7.4}, "density_g_per_cm3": 2.24, "hydrostatic_bulk_modulus_GPa": 121, "bulk_modulus_bounds_GPa": [121, 143], "shear_modulus_bounds_GPa": [38.8, 75.2], "universal_anisotropy_index": 4.9, "bulk_over_shear_modulus": 2.31, "young_moduli_along_x_y_z_GPa": [301, 301, 144], "linear_compressibilities_along_x_y_z_per_TPa": [1.57, 1.57, 5.14], "longitudinal_sound_speed_km_per_s": 9.62, "transverse_sound_speed_km_per_s": 5.04, "mean_sound_speed_km_per_s": 5.64, "debye_temperature_K": 776, "minimum_lattice_thermal_conductivity_W_per_m_K": 2.3}, "ground_state": {"method": "r²SCAN", "program": "dft", "energy_above_hull_meV_per_atom": 0, "magnetic_order": "none"}, "notes_on_the_results": {"notes": ["The crystal is so anisotropic that its polycrystal's shear modulus, and what follows from that, is only a rough guide."]}, "run_times": {"this_property": ["r²SCAN relaxation in a fixed cell for the elastic constants, 5 runs (14 atoms, 196 k-points): from 7 s (1 step) to 11 s (5 steps) on 16 vCPUs (AMD EPYC), summing to 46 s."]}}